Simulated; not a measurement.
{"formula": "Nb6VCr", "space_group": "I4/mmm", "property": "magnetocrystalline anisotropy and orbital moments", "method": {"name": "r²SCAN with spin–orbit coupling, in the projected form, by second variation, summed by tetrahedra", "program": "dft", "known_error": "On 20 ferromagnetic metals in our tests, given their measured structures and orders, it had the measured easy direction for 16 and the anisotropy constant within a factor of two for 10, but another order can reverse its sign. r²SCAN has no unique form for spins that can tilt. On 60 random magnets with small cells, in the DFT code but with smearing, older PAW data and coarser k-meshes, the spin–orbit part in its multicollinear form, which we trust less, differed from the projected form's by a median of 21%, and had the other sign for 6. In the projected form, second variation came within 10% of self-consistent runs for 56 of the 58 of those that had both."}, "notes": ["In the calculated order, spins are opposed in all of the Cr–V pairs at 3.25 Å and in none of the Cr–Cr pairs at 4.60 Å. The real crystal's pattern can be another.", "The anisotropy is for 0 K, and includes the dipolar energy. We haven't tested the orbital moments against measurements.", "An element's sites are numbered as they come in the structure.", "The remaining notes are on the crystal's structure and ground state.", "r²SCAN puts the magnetic metals Cr, Fe and Co too low in energy beside many of their compounds, so one that has been made can seem unstable, most of all where that element is among its competing phases.", "r²SCAN can give a metal moments that are too large, or that the real one lacks, and can choose the wrong order."], "structure": {"cell": {"a": 4.602, "c": 12.761}, "sites": [["Nb", "4e", 0, 0, 0.2496], ["Nb", "8g", 0, 0.5, 0.1204], ["V", "2a", 0, 0, 0], ["Cr", "2b", 0, 0, 0.5]], "relaxed_in": "r²SCAN", "starting_structure": "a calculated one from the Alexandria database"}, "values": {"anisotropy_constant_MJ_per_m3": 0.089, "anisotropy_energy_meV_per_magnetic_atom": 0.037, "easy_axis": "c", "direction_is_clear_of_the_k_point_error": true, "orbital_moments_μB": {"spins along c": {"Nb2": -0.003, "V": -0.039, "Cr": -0.033}, "spins along a": {"Nb2": -0.004, "V": -0.05, "Cr": -0.035}}}, "ground_state": {"method": "r²SCAN", "program": "dft", "energy_above_hull_meV_per_atom": 89, "magnetic_order": "ferrimagnetic"}, "notes_on_the_results": {"notes": ["Spin–orbit coupling is added to the collinear state by second variation. In r²SCAN the spin moments within atomic spheres are Nb2 0.14, V 1.36, Cr −2.00 μB. The magnetic atoms are taken to be those of V and Cr.", "The easy axis is c. Spins at right angles to it, along a, cost 0.0374 meV per magnetic atom more, so K = 0.089 MJ/m³, to within about 0.004 from the k-points and how they are summed.", "In meV per magnetic atom, the energy along a less that along c is made of +0.0282 from spin–orbit coupling in second variation with smearing, +0.0012 from removing the smearing and +0.0080 from the dipolar fields between the atoms (without a sample's shape). Half the change in each element's spin–orbit energy is Nb +0.0101, V +0.0157, Cr +0.0047. That splits what two elements cause together equally between them, and would add up to the first part if second order were exact.", "Orbital moments are means over a site's atoms, projected on orthogonalised (Löwdin) atomic orbitals, in second variation, and positive where parallel to the atom's spin.", "The dipolar part is summed over the spin density of the run without spin–orbit coupling. It leaves out each atom's field on itself, taking an atom to be all the points that lie nearest to it.", "In its projected form, r²SCAN sees the spin density only along the direction that is being tested, so a tilt of the spins away from that direction has no exchange field.", "The finest k-mesh has 2,048 points. The directions' energies are summed on it by tetrahedra, which have no smearing but converge more slowly with the k-mesh. The density, the spin and orbital moments and the elements' shares have a Gaussian smearing of 0.1 eV. The PAW data and the cutoff, of 528 eV, are the defaults of the DFT code."]}, "run_times": {"this_property": ["r²SCAN single point (8 atoms, 256 k-points, spin-polarised): 22 s on 4 vCPUs (Intel Xeon).", "NumPy and SciPy, dipolar sum over the spin density: 5 s on 4 vCPUs (Intel Xeon).", "r²SCAN single point with force-theorem magnetic anisotropy, continued from the converged state, 2 runs (8 atoms, 256 k-points, spin-polarised): 45 s and 2.5 min (2,048-point k-mesh for the non-self-consistent bands) on 4 vCPUs (Intel Xeon).", "Together these used 15 vCPU-minutes."]}}